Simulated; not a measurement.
{"formula": "C8H8Cl4N4Pt", "space_group": "Cmce", "property": "refractive index and optical absorption", "method": {"name": "r²SCAN+rVV10 by independent particles, moved to HSE06's gap, without excitons, local fields, phonons or spin–orbit coupling", "program": "dft", "known_error": "In our tests on three crystals of molecules or rare-gas atoms the refractive index was 6 to 9% too high, partly because their relaxed cells are denser than the measured ones."}, "notes": ["If p, d or f levels of Pt form a band edge, spin–orbit coupling mixes them, which can brighten a weak or forbidden transition, though not one that parity forbids, and can shrink the spread between polarisations.", "If this gap lies between the filled and the empty d levels of Pt, excitations within that shell can absorb light far below it.", "The onsets rest on HSE06's gap, which is too narrow in such crystals, and leave out excitons, which lower a real edge and so take back much of that error, or reverse it. In our two tests, that gap lay 0.3 and 0.4 eV above the measured edge of absorption.", "Coordinates of k are in the reciprocal axes of the conventional cell.", "The remaining notes are on the crystal's structure and ground state.", "In a crystal of molecules, the gap in r²SCAN+rVV10 was typically 35 to 45% narrower than by G₀W₀ in our tests."], "values": {"refractive_index_at_long_wavelengths": 1.94, "electronic_permittivity": 3.77, "refractive_index_at_589_nm": 2.01, "refractive_index_at_589_nm_by_polarisation": {"along a": 1.87, "along b": 2.09, "along c": 2.06}, "birefringence_at_long_wavelengths": 0.203, "birefringence_at_589_nm": 0.222, "abbe_number": 18, "onset_of_direct_absorption_at_1_per_μm_eV": 3.68, "onset_above_band_gap_eV": 0.19, "onset_of_direct_absorption_at_10_per_μm_eV": 4.22, "direct_absorption_at_589_nm_per_μm": 0, "efficiency_of_an_ideal_solar_cell_0.5_μm_thick_by_direct_absorption_percent": 0.9}, "structure": {"cell": {"a": 7.085, "b": 14.364, "c": 11.893}, "sites": [["Pt", "4a", 0, 0, 0], ["C", "8f", 0, 0.0508, 0.7614], ["C", "8f", 0, 0.1085, 0.6679], ["C", "8f", 0, 0.1806, 0.8763], ["C", "8f", 0, 0.2358, 0.7803], ["N", "8f", 0, 0.0877, 0.8647], ["N", "8f", 0, 0.2009, 0.6767], ["H", "8f", 0, 0.0239, 0.2459], ["H", "8f", 0, 0.0781, 0.5846], ["H", "8f", 0, 0.189, 0.2884], ["H", "8f", 0, 0.2092, 0.9606], ["Cl", "16g", 0.2326, 0.091, 0.084]], "relaxed_in": "r²SCAN+rVV10", "starting_structure": "a measured one from the Crystallography Open Database"}, "ground_state": {"method": "r²SCAN+rVV10", "program": "dft", "energy_above_hull_meV_per_atom": 268, "magnetic_order": "none"}, "notes_on_the_results": {"notes": ["Every transition is moved up by 1.12 eV, which makes the least direct gap 3.50 eV, as in HSE06. That is also its band gap, to within 0.02 eV.", "The transition across r²SCAN+rVV10's least direct gap, at a point near k = (0.44, 0.05, 0.04), is weak: its Kane energy 2|p|²/m is 0.03 eV, as a mean over polarisations (0.00 along a, 0.05 along b and 0.03 along c). That is summed over the 2 transitions within about 0.03 eV of the lowest. The first transition at that point whose mean Kane energy is 1 eV or more lies 1.52 eV higher.", "Some polarisation reaches 1 per μm at 3.51 eV, and at 3.74 eV all of them do, a spread of 0.23 eV. By axis, it is first reached at 3.67 eV along a, 3.51 eV along b and 3.74 eV along c. In between, the strongest absorption falls back to 1.0 per μm, at 3.64 eV.", "Up to 10 eV, the mean ε₂, smoothed by 0.1 eV, has peaks of 3.3 at 4.6 eV, 6.7 at 5.9 eV, 6.1 at 6.4 eV and 3.5 at 7.7 eV."]}, "run_times": {"this_property": ["HSE06 single point with band energies (50 atoms, 24 k-points, bands at 6 k-points): 69 s on 32 vCPUs (Intel Xeon).", "r²SCAN+rVV10 single point with independent-particle optics (50 atoms, 32 k-points, 252 bands, k·p interpolation between the k-points): 30 s on 16 vCPUs (AMD EPYC).", "r²SCAN+rVV10 single point with independent-particle optics (50 atoms, 32 k-points, 1 k-point for the optics, 78 empty bands): 54 s on 16 vCPUs (Intel Xeon).", "Together these used 59 vCPU-minutes."]}}